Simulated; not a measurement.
{"formula": "TlDySe2", "space_group": "R-3m", "property": "point defect", "of": {"defect": "interstitial H"}, "method": {"name": "HSE06 supercell at one k-point, with the atoms held where r²SCAN+rVV10 left them after a search in PBEsol, and corrected for its size", "program": "VASP 6.6.1, with our DFT code for the band gap and the permittivities, our DFT code for the step to the valence-band top, and pydefect 0.10.1 for the correction", "known_error": "Hydrogen's levels were 0.09 eV from measured ones on average in eight semiconductors. Any check of this hybrid's levels against measurement, here or in the notes, used r²SCAN's step from the supercell's highest filled level to the valence-band top. None was repeated with the hybrid's own step, which is used here. That step is calculated in our DFT code, and is taken to be the same in VASP."}, "notes": ["Charges from +1 to −1 were calculated, in a supercell of 48 atoms whose images lie 11.5 Å apart. There, at one mean-value k-point, away from Γ, VASP relaxed ten defect structures with PBEsol, and then, with r²SCAN+rVV10, the best at each charge that the defect held. A relaxation stops, often at its first step in the second functional, once it is predicted to gain under 4 meV more in the first or 8 meV in the second, and that gain is counted. One that runs out of steps may have up to 50 meV left. The size correction (after Kumagai and Oba) uses a static permittivity of 19 to 25 by axis.", "Only its likeliest places were calculated, so a lower one may have been missed. Only the nearest neighbours are listed, so longer bonds may be left out.", "The remaining notes are on the crystal's structure and ground state.", "Dy is calculated as trivalent, with its 4f electrons held in the core, so their moment and levels are left out. Its PAW file is pslibrary's, regenerated with an added f projector that was set by agreement with VASP.", "The gap in r²SCAN+rVV10 is typically 20 to 30% too narrow, by our tests.", "The ground state's values with spin–orbit coupling are our DFT code's without it, plus the changes that VASP finds in r²SCAN, since our DFT code can't add it with our PAW files that hold 4f electrons in the core."], "structure": {"cell": {"a": 4.127, "c": 23.085}, "sites": [["Tl", "3a", 0, 0, 0], ["Dy", "3b", 0, 0, 0.5], ["Se", "6c", 0, 0, 0.2353]], "relaxed_in": "r²SCAN+rVV10", "starting_structure": "a calculated one from the Materials Project"}, "values": {"host_band_gap_eV": 1.7, "stable_charges": [1, -1], "transition_levels": [{"charges": "+1/-1", "above_valence_band_eV": 0.34, "below_conduction_band_eV": 1.36}]}, "ground_state": {"method": "r²SCAN+rVV10", "program": "our DFT code", "energy_above_hull_meV_per_atom": 0, "magnetic_order_without_4f_moments": "none"}, "notes_on_the_results": {"notes": ["VASP then ran HSE06 on three of the defect's structures and on the perfect cell, with the atoms held. Those are the states that were stable in r²SCAN or might become so, and the hybrid hasn't tested any other charge. The valence-band top is the perfect cell's highest level, moved by HSE06's own step from its k-point to the true top, and the gap of 1.7 eV is HSE06's by our DFT code. These values leave out spin–orbit coupling, which narrows the ground state's gap by 0.09 eV. The 4f electrons of Dy are held in the core, so any band edge, level or trapping that they would bring is left out. The step from the perfect cell's highest filled level to the valence-band top is 0.71 eV, by two HSE06 runs in our DFT code on r²SCAN+rVV10's structures: the perfect supercell at its one k-point, and the crystal's own cell on a k-mesh. Having only one k-point shifts that level, usually downwards through the exact exchange, and counting the step from it cancels that error.", "As the Fermi level rises through the gap, the defect's charge goes from +1 to −1. (+1/−1) lies 0.34 eV above the valence-band top and 1.36 eV below the conduction-band bottom. It takes more than one electron at once (negative U), and there the charge 0 lies 0.33 eV higher by a hydrogen-like estimate.", "Counting from the valence-band top, the study from r²SCAN+rVV10's energies, in the same gap, has (+1/−1) at 0.25 eV.", "At a charge of +1, it has 1 Se at 1.49 Å. At a charge of −1, it has 3 Dy at 2.22 Å and 1 Se at 2.55 Å."]}, "run_times": {"this_property": ["Our DFT code, r²SCAN single point, 2 runs (4 atoms): 5 s (100 k-points) and 6 s (392 k-points) on 4 vCPUs (AMD EPYC).", "Our DFT code, r²SCAN single point with band energies, 4 runs (4 atoms): from 5 s (100 k-points, bands at 26 k-points) to 7 s (196 k-points, bands at 4 k-points) on 4 vCPUs, summing to 23 s.", "Our DFT code, HSE06 single point with band energies (4 atoms, 196 k-points, bands at 3 k-points): 51 s on 16 vCPUs (Intel Xeon).", "Our DFT code, r²SCAN DFPT Γ-point phonons, permittivity and Born charges with their ground state (4 atoms, 196 k-points, 256-point k-mesh for the field's response in a reduced basis, 2,376-point k-mesh for the sum of the electric susceptibility): 2.6 min on 16 vCPUs (Intel Xeon).", "pydefect, finite-size charge corrections, 17 runs: 2 to 3 s each on 4 vCPUs, summing to 37 s.", "Our DFT code, HSE06 single point of the perfect supercell for the step to the valence-band top (48 atoms, 1 k-point): 27 s on 16 vCPUs (Intel Xeon).", "Our DFT code, HSE06 single point with band edges for the step to the valence-band top (4 atoms, 196 k-points): 14 s on 16 vCPUs (Intel Xeon).", "Its runs, timed or not, include those on the perfect crystal, and the semilocal search for the defect's structures."]}}